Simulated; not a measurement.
{"formula": "Y3IrPt2In2Sn", "space_group": "Amm2", "property": "orbital make-up of the electronic states", "method": {"name": "r²SCAN, with Löwdin's projections of the states", "program": "our DFT code", "known_error": "In our tests on 61 crystals, our DFT code and VASP agreed within 0.05 eV on a centre and 1 point on a share nine times in ten, but another choice of orbitals often changes a share by 10 to 60% of itself, and typically moves a centre by 0.1 eV, or by 0.3 for an early metal's d and 0.7 for a metal's p."}, "notes": ["Our DFT code projects the states on free atoms' orbitals, made orthogonal by Löwdin's method, and our own script averages over energy, so counts and shares are approximate.", "A shell's centre is the mean energy of the middle 80% of its filled states, over all its element's atoms, and its marks are the means around their 10% and 90% points. Its count includes its share of the bonds, so a formally empty shell has one too.", "Energies are from the Fermi level, and states are counted down to −12 eV, or −17 for Y 4d, In 5s, In 5p, Sn 5s and Sn 5p. A shell may have gaps between its marks, so its centre is a mean and needn't be a level. Weight in a distant band can pull a mark far out, and the centre too.", "Densities of states are of both spins, and are converged to about 5%, except beside narrow peaks and in dips. Those at the Fermi level are averaged over about 0.1 eV, so beside a steep edge they take in its tail.", "The rest of the states lies in shells that aren't named, such as most elements' outer s, or in no orbital, as between the atoms. Most metals' empty p shells aren't projected on, so their neighbours' counts and shares take in part of that weight.", "The d shell of Y is wide enough to take in part of the neighbours' states, so its weight in the filled states and at the Fermi level can be too high."], "structure": {"cell": {"a": 3.865, "b": 13.209, "c": 7.585}, "sites": [["Y", "2a", 0, 0, 0], ["Y", "4d", 0, 0.2023, 0.3951], ["Ir", "2a", 0, 0, 0.5904], ["Pt", "4e", 0.5, 0.1661, 0.0991], ["In", "4e", 0.5, 0.1291, 0.7265], ["Sn", "2b", 0.5, 0, 0.3405]], "relaxed_in": "r²SCAN", "starting_structure": "a calculated one from the Open Quantum Materials Database"}, "values": {"filled_shells": {"Y 4d": {"electrons_per_atom": 2.0, "centre_eV": -2.59, "lower_mark_eV": -5.9, "upper_mark_eV": -0.2}, "Ir 5d": {"electrons_per_atom": 8.1, "centre_eV": -2.44, "lower_mark_eV": -4.2, "upper_mark_eV": -1.0}, "Pt 5d": {"electrons_per_atom": 9.0, "centre_eV": -3.38, "lower_mark_eV": -4.2, "upper_mark_eV": -2.3}, "In 5s": {"electrons_per_atom": 1.1, "centre_eV": -5.96, "lower_mark_eV": -7.8, "upper_mark_eV": -1.9}, "In 5p": {"electrons_per_atom": 2.2, "centre_eV": -2.71, "lower_mark_eV": -5.9, "upper_mark_eV": -0.3}, "Sn 5s": {"electrons_per_atom": 1.3, "centre_eV": -7.93, "lower_mark_eV": -9.4, "upper_mark_eV": -3.0}, "Sn 5p": {"electrons_per_atom": 2.8, "centre_eV": -3.13, "lower_mark_eV": -5.7, "upper_mark_eV": -0.4}}, "states_at_the_fermi_level_per_eV_per_atom": 0.69, "mean_states_per_eV_per_atom_in_ranges_from_the_fermi_level": {"−1.5 to 0 eV": 0.55, "−0.3 to 0 eV": 0.7, "0 to 0.3 eV": 0.55, "0 to 1.5 eV": 0.35}, "shares_at_the_fermi_level_percent": {"Y 4d": 42, "In 5p": 22, "Ir 5d": 9, "Sn 5p": 8, "Pt 5d": 6, "In 5s": 1, "the rest": 11}, "states_at_the_fermi_level_per_eV_per_atom_of_its_element": {"Y 4d": 0.87, "Ir 5d": 0.55, "Pt 5d": 0.18, "In 5s": 0.023, "In 5p": 0.69, "Sn 5s": 0.022, "Sn 5p": 0.53}}, "ground_state": {"method": "r²SCAN", "program": "our DFT code", "energy_above_hull_meV_per_atom": 1, "magnetic_order": "none"}, "notes_on_the_results": {"notes": ["Within 1.5 eV of the Fermi level the density of states, per eV and atom and averaged over about 0.1 eV, is highest (0.75) at −0.05 eV. It stays above half of that from −1.58 to +0.58 eV, which reaches beyond those 1.5 eV. Within 1.5 eV of the Fermi level it is lowest (0.21) at +1.15 eV.", "These states are calculated without spin–orbit coupling, which would split In 5p, Ir 5d, Pt 5d and Sn 5p."]}, "run_times": {"this_property": ["Our DFT code, r²SCAN single point with density of states (9 atoms, 324 k-points, 1,700-point k-mesh for the density of states): 47 s on 16 vCPUs (AMD EPYC)."]}}